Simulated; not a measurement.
{"formula": "Ta4NbMn", "space_group": "P4/mmm", "property": "Bader charges", "method": {"name": "r²SCAN, with Bader's analysis of the density", "program": "our DFT code", "known_error": "In our tests on over 100 crystals, our DFT code's and VASP's mean charges of an element differed by 0.01 e in the median, and by about 0.3 e at most, in perchlorates, where our DFT code's match a calculation with all the electrons."}, "notes": ["Sites are numbered by element in the order of the structure's list, and are given only where an element's atoms differ by 0.05 e or more.", "A Bader charge is not an oxidation state: in a salt it's usually smaller, and in an alloy it also counts how the atoms share the space.", "Our own script averages the atoms' charges, and gives any maximum of the density on a bond between two like atoms of a non-metal or metalloid to those atoms.", "Electrons between the atoms, as in an electride, count as an atom's unless the density has a maximum there.", "The values leave out spin–orbit coupling."], "structure": {"cell": {"a": 3.18, "c": 9.93}, "sites": [["Ta", "2g", 0, 0, 0.3505], ["Ta", "2h", 0.5, 0.5, 0.1709], ["Nb", "1a", 0, 0, 0], ["Mn", "1d", 0.5, 0.5, 0.5]], "relaxed_in": "r²SCAN", "starting_structure": "a calculated one from the Alexandria database"}, "values": {"mean_charges_e": {"Ta": 0.15, "Nb": 0.06, "Mn": -0.67}, "charges_of_unlike_sites_e": {"Ta1": 0.34, "Ta2": -0.03}, "mean_basin_volumes_Å3": {"Ta": 17.3, "Nb": 16.5, "Mn": 14.6}}, "ground_state": {"method": "r²SCAN", "program": "our DFT code", "energy_above_hull_meV_per_atom": 46, "magnetic_order": "none"}, "run_times": {"this_property": ["Our DFT code, r²SCAN single point with Bader charges (6 atoms, 864 k-points): 40 s on 4 vCPUs (AMD EPYC)."]}}